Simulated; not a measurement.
{"formula": "AlSiP", "space_group": "P3m1", "property": "point defect", "of": {"defect": "S on P's site", "site": ["P", "1b", "1/3", "2/3", 0.0863]}, "method": {"name": "DD-RSH-CAM supercell at one k-point, with the atoms held where r²SCAN left them after a search in PBEsol, and corrected for its size", "program": "VASP 6.6.1, with our DFT code for the band gap and the permittivities, and pydefect 0.10.1 for the correction", "known_error": "Seventeen donors' levels were 0.19 eV from measured ones on average, but the six deeper than 0.1 eV were 0.4 off and the worst 1.7."}, "notes": ["Charges from +1 to −1 were calculated, in a supercell of 54 atoms whose images lie 11.6 Å apart. There, at one mean-value k-point, away from Γ, VASP relaxed eleven defect structures with PBEsol, and then, with r²SCAN, the best at each charge that the defect held. A relaxation stops, often at its first step in the second functional, once it is predicted to gain under 4 meV more in the first or 8 meV in the second, and that gain is counted. One that runs out of steps may have up to 50 meV left. The size correction (after Kumagai and Oba) uses a static permittivity of 10.3 to 10.5 by axis. Of two sites it is on the one that is lowest at a charge of +1, by 0.37 eV in PBEsol. Its other charges were started only there, and on another site its levels may differ.", "Only the nearest neighbours are listed, so longer bonds may be left out.", "A shallow level's depth isn't the hybrid's own, since the model takes its mass and permittivity from the study in r²SCAN.", "The remaining notes are on the crystal's structure and ground state.", "The gap in r²SCAN is typically 20 to 30% too narrow, by our tests."], "caution": "Some of these results are doubtful; see the notes after them.", "values": {"host_band_gap_eV": 1.73, "stable_charges": [1, 0], "transition_levels": [{"charges": "+1/0", "above_valence_band_eV": 1.68, "below_conduction_band_eV": 0.04, "kind": "shallow donor"}]}, "structure": {"cell": {"a": 3.865, "c": 9.527}, "sites": [["Al", "1a", 0, 0, 0], ["Al", "1b", "1/3", "2/3", 0.3331], ["Si", "1a", 0, 0, 0.7401], ["Si", "1c", "2/3", "1/3", 0.6586], ["P", "1b", "1/3", "2/3", 0.0863], ["P", "1c", "2/3", "1/3", 0.4181]], "relaxed_in": "r²SCAN", "starting_structure": "a calculated one from the Alexandria database"}, "ground_state": {"method": "r²SCAN", "program": "our DFT code", "energy_above_hull_meV_per_atom": 58, "magnetic_order": "none"}, "notes_on_the_results": {"notes": ["VASP then ran DD-RSH-CAM on two of the defect's structures and on the perfect cell, with the atoms held. Those are the states that were stable in r²SCAN or might become so, and the hybrid hasn't tested any other charge. The valence-band top is the perfect cell's highest level, moved by r²SCAN's step from its k-point to the true top, and the gap of 1.7 eV is DD-RSH-CAM's by our DFT code. DD-RSH-CAM's share of exact exchange falls from 100% at short range to 11% at long range, which is the inverse of the crystal's electronic permittivity, and is half way between at 0.4 Å.", "As the Fermi level rises through the gap, the defect's charge goes from +1 to 0. (+1/0) is shallow: no deeper state of its electron was found, and a hydrogen-like model with a calculated band mass of 0.36 free-electron masses binds it by roughly 0.045 eV. No negative state was found to be stable in the gap.", "Counting from the valence-band top, the study from r²SCAN's energies, in HSE06's gap of 1.7 eV, has (+1/0) shallow, about 0.045 eV from the conduction-band bottom by a hydrogen-like model.", "At a charge of +1, it has 4 Al at 2.39 to 2.45 Å, where P had 4 Al at 2.35 to 2.38 Å.", "In DD-RSH-CAM some of the charge is in a band at a charge of 0, so that state is left out.", "At a charge of −1 the extra electrons spread widely from each of the search's usual starting structures that settled in PBEsol, whose conduction band lies too low. So four distorted starting structures were relaxed again at a k-point where that band lies 0.31 eV higher. None gave a settled structure with those electrons localised in the gap. A DX centre isn't ruled out.", "These further numbers aren't settled. A state at a charge of 0 isn't counted, since some of the charge is in a band. If it is counted, then by DD-RSH-CAM's own states, at +1 and 0, (+1/0) lies 0.02 eV below the conduction-band bottom. The energy of so spread an electron depends on the cell. At its one k-point, the perfect crystal's lowest empty level lies 0.39 eV above the conduction-band bottom, and the electron gains up to 0.20 eV by exchange with itself."]}, "run_times": {"this_property": ["Our DFT code, r²SCAN DFPT permittivity and Born charges with their ground state (6 atoms, 144 k-points, 576-point k-mesh for the density and further k-points of its own for the field's response): 49 s on 4 vCPUs (AMD EPYC).", "Our DFT code, RPA@r²SCAN dielectric matrix at one q-point with its ground state (6 atoms, 4 k-points, 1,106 empty bands, 150 eV screening cutoff): 8 s on 16 vCPUs (AMD EPYC).", "Our DFT code, DD-RSH-CAM single point (6 atoms, 144 k-points): 22 s on 16 vCPUs (AMD EPYC).", "Our DFT code, DD-RSH-CAM's screened stand-in single point with band energies (6 atoms, 144 k-points, bands at 1 k-point): 27 s on 16 vCPUs (AMD EPYC).", "Our DFT code, r²SCAN single point (6 atoms, 72 k-points): 5 s on 4 vCPUs (AMD EPYC).", "Our DFT code, HSE06 single point with band energies (6 atoms, 144 k-points, bands at 1 k-point): 23 s on 16 vCPUs (AMD EPYC).", "Our DFT code, r²SCAN single point with band energies (6 atoms, 144 k-points, bands at 4 k-points): 4 s on 4 vCPUs (AMD EPYC).", "Our DFT code, r²SCAN DFPT Γ-point phonons, permittivity and Born charges with their ground state (6 atoms, 144 k-points, 576-point k-mesh for the density and further k-points of its own for the field's response): 17 s on 16 vCPUs (AMD EPYC).", "pydefect, finite-size charge corrections, 11 runs: 2 to 3 s each on 4 vCPUs (AMD EPYC), summing to 26 s.", "Its runs, timed or not, include those on the perfect crystal, and the semilocal search for the defect's structures."]}}